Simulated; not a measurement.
{"formula": "C6H8O4", "space_group": "P1", "property": "refractive index and optical absorption", "method": {"name": "r²SCAN+rVV10 by independent particles, moved to HSE06's gap, without excitons, local fields, phonons or spin–orbit coupling", "program": "dft", "known_error": "In our tests on three crystals of molecules or rare-gas atoms the refractive index was 6 to 9% too high, partly because their relaxed cells are denser than the measured ones."}, "notes": ["Local fields, which are strong in a molecule or a molecular ion, would lower the index most along its bonds, and can halve the birefringence, though they hardly changed a carbonate's.", "The onsets rest on HSE06's gap, which is too narrow in such crystals, and leave out excitons, which lower a real edge and so take back much of that error, or reverse it. In our two tests, that gap lay 0.3 and 0.4 eV above the measured edge of absorption.", "Coordinates of k are in the reciprocal axes of the conventional cell.", "The remaining notes are on the crystal's structure and ground state.", "In a crystal of molecules, the gap in r²SCAN+rVV10 was typically 35 to 45% narrower than by G₀W₀ in our tests."], "structure": {"cell": {"a": 4.378, "b": 4.568, "c": 8.14, "alpha": 76.91, "beta": 76.28, "gamma": 83.24}, "sites": [["C", "1a", 0, 0, 0], ["C", "1a", 0.0296, 0.6676, 0.5794], ["C", "1a", 0.1025, 0.7516, 0.1395], ["C", "1a", 0.1661, 0.8727, 0.2879], ["C", "1a", 0.2355, 0.6337, 0.4338], ["C", "1a", 0.8161, 0.9296, 0.5378], ["H", "1a", 0.3434, 0.4577, 0.0101], ["H", "1a", 0.3563, 1.0268, 0.2362], ["H", "1a", 0.3926, 0.1144, 0.8319], ["H", "1a", 0.426, 0.4615, 0.4195], ["H", "1a", 0.7923, 0.131, 0.056], ["H", "1a", 0.9122, 0.5972, 0.1916], ["H", "1a", 0.9359, 0.8963, 0.9052], ["H", "1a", 1.0174, 0.5326, 0.708], ["O", "1a", 0.2377, 0.2045, 0.9173], ["O", "1a", 0.3907, 0.5993, 0.0741], ["O", "1a", 0.599, 0.0491, 0.6287], ["O", "1a", 0.8924, 0.0432, 0.3643]], "relaxed_in": "r²SCAN+rVV10", "starting_structure": "a measured one from the Crystallography Open Database"}, "values": {"refractive_index_at_long_wavelengths": 1.62, "electronic_permittivity": 2.64, "refractive_index_at_589_nm": 1.65, "refractive_index_at_589_nm_by_polarisation": {"at 42° from a": 1.51, "at 54° from b": 1.59, "at 47° from c": 1.82}, "birefringence_at_long_wavelengths": 0.278, "birefringence_at_589_nm": 0.305, "abbe_number": 42, "onset_of_direct_absorption_at_1_per_μm_eV": 4.94, "onset_above_band_gap_eV": 0.22, "onset_of_direct_absorption_at_10_per_μm_eV": 5.41, "direct_absorption_at_589_nm_per_μm": 0, "efficiency_of_an_ideal_solar_cell_0.5_μm_thick_by_direct_absorption_percent": 0.0}, "ground_state": {"method": "r²SCAN+rVV10", "program": "dft", "energy_above_hull_meV_per_atom": 238, "magnetic_order": "none"}, "notes_on_the_results": {"notes": ["Every transition is moved up by 1.27 eV, which makes the least direct gap 4.92 eV, as in HSE06. The band gap in HSE06 is 4.72 eV, and without phonons nothing is absorbed between the two.", "The transition across r²SCAN+rVV10's least direct gap, at the zone-boundary point k = (0, 0, 0.5), is weak: its Kane energy 2|p|²/m is 0.04 eV, as a mean over polarisations. No transition at that point up to 3.0 eV higher has a mean Kane energy of 1 eV.", "Some polarisation reaches 1 per μm at 4.92 eV, and at 5.99 eV all of them do, a spread of 1.07 eV. The first polarisation lies at 45° from c and the last at 40° from b, 74° apart. In between, the strongest absorption falls back to 0.19 per μm, at 5.70 eV.", "Up to 12 eV, the mean ε₂, smoothed by 0.1 eV, has peaks of 3.0 at 6.2 eV and 1.7 at 10.0 eV.", "The remaining notes are on the crystal's structure and ground state.", "Its volume ends 7% smaller than in the measured structure from which it began. The calculation leaves out thermal and zero-point expansion.", "Another structure of this formula, a measured one (COD 2016736) in space group P2_1/c, made of separate C₆H₈O₄ molecules whose atoms are bonded differently, lies 70 meV per atom below the crystal."]}, "run_times": {"this_property": ["HSE06 single point with band energies (18 atoms, 40 k-points, bands at 4 k-points): 7 s on 16 vCPUs (AMD EPYC).", "r²SCAN+rVV10 single point with independent-particle optics (18 atoms, 120 k-points, 60-point k-mesh for the optics, 69 bands, k·p interpolation between the k-points): 8 s on 16 vCPUs (AMD EPYC).", "r²SCAN+rVV10 single point with independent-particle optics (18 atoms, 120 k-points, 1 k-point for the optics, 27 empty bands): 24 s on 16 vCPUs (Intel Xeon).", "Together these used 10 vCPU-minutes."]}}